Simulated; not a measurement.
{"fragment": "C2H2", "formula": "C2H2", "covered_by": "Si*, 16 in the cell, or 15.9 a nm²", "face": "Rh(111)", "about": "Part of a network of reactions for the thermal atomic layer deposition of Rh on itself. The slab was cut from the crystal at rev-vdW-DF2's lattice (a = 3.811 Å), and is 6.6 Å thick, with its lowest 50% of atoms held. In rev-vdW-DF2's tests of this slab with Cl, CO and an adatom, a finer k-mesh than the energies' moved an energy of adsorption by up to 0.01 eV (0.6%), a wider cell (where the site was the same) by 0.04 eV (2.1%), and more held layers by 0.06 eV (3.0%), where the percentages are of those energies' mean size. The clean slab has no moment in rev-vdW-DF2, but r²SCAN+rVV10 has a magnetic state that is 3 meV an atom lower, which isn't used.", "method": "Plane-wave PAW DFT in our DFT code. rev-vdW-DF2 made the structures and vibrations, from starts that learned potentials proposed, and r²SCAN+rVV10, optB88-vdW and RPBE are single points on those structures. optB88-vdW is close kin to rev-vdW-DF2, so their agreement shows little. RPBE has no dispersion, so it binds large fragments too weakly, to the slab and to each other. A star marks what is adsorbed. Energies are electronic, with no zero-point energy unless they say so. PET-MAD ran with D3 dispersion. The slab is Rh64, with its lowest 32 atoms held, in a cell of 1.01 nm² by 25 Å, with a dipole correction. Its k-mesh is 2×2 shifted for structures and 3×3 shifted for energies, which are extrapolated from a Gaussian smearing of 0.2 eV. Each energy had a search for lower electronic states. rev-vdW-DF2's also tested for a magnet, and the other methods have spin only where it found one. In a bond or a structure the slab's atoms are marked (s) and the layer's (l), and z is from the slab's highest atom under the layer alone. Atoms count as bonded within 1.22 times the sum of their covalent radii plus 0.1 Å, and hollows of different stacking aren't told apart. Wavenumbers are with the slab held still, so by the reduced mass the stretch of a bond to one of its atoms is too low, by up to about half where that atom is much the lighter. The layer is held still too, so the stretch of a heavy atom's bond to one of its light atoms can be several times too low. The layer serves as the surface. Its atoms stay near their places in the lowest arrangement found in which all touch the slab, and none of the slab's moves by over about 1.8 Å. Each energy is taken against that layer alone. Whatever the equation names is added to the whole layer. Whether such a layer would form, or last at a process's temperature, isn't tested here.", "the_layer_alone_in_rev-vdW-DF2": {"copies_by_their_bonds": {"Si to 3 Rh": 16}, "contacts_of_bonding_length_between_copies": {"Si–Si": 48}}, "known_errors": ["Against 9 binding energies of H, O and small molecules on Ru, Rh and Ir, derived from measurements, the mean absolute error was 0.33 eV (29% of the mean size) in rev-vdW-DF2, 0.49 (43%) in r²SCAN+rVV10, 0.33 (29%) in optB88-vdW and 0.29 (25%) in RPBE. In rev-vdW-DF2, all of them were too strong. RPBE's error is mostly that of NH₃ and two alkanes, which it binds too weakly or not at all. In rev-vdW-DF2, 7 differences between them of over 0.2 eV (0.61 on average) were 25% off, and 100% had the right sign. So rev-vdW-DF2 missed our pass mark (0.2 eV and 25%, with differences under 50% off and 85% right in sign). Trends between faces are barely tested. No measured case had a halogen, a precursor or a large ligand, or was on Mo or a compound.", "That check is of clean faces. Among spectators only two values were checked, water's binding among O on Ru and CO's barrier to burning among O on Rh (with 0.44 of a layer, against the measured 0.5), and the mean absolute error was 0.18 eV (20% of the mean size) in rev-vdW-DF2, 0.33 (37%) in r²SCAN+rVV10, 0.18 (21%) in optB88-vdW and 0.27 (30%) in RPBE. These are too few for a pass.", "A lower arrangement may exist. A fragment that is no step's reactant has seldom had such a start.", "Of 161 random states and tops on covered faces, a search twice as long from another seed found one lower by over 0.1 eV for 29 (18%), by 1.12 eV at most, and only a higher one for 25. It found one for 1 of the 2 that had none.", "In 14 random cases with no spin in the narrower cells, VASP's r²SCAN+rVV10 gave the saddles' heights over their two ends within 0.008 eV of this program's on average (1.0% of their mean size), and 0.04 eV at worst."], "search": "The learned potential PET-MAD relaxed 40 starts, and then 16 changes to the lowest. Another learned potential relaxed the lowest again, with more starts. DFT relaxed 4 of the proposed structures.", "reaction": "C2H2(g) → C2H2*", "its_energy_eV": {"covered": {"rev-vdW-DF2": -2.05, "r²SCAN+rVV10": -2.41, "optB88-vdW": -1.97, "RPBE": -1.42, "range": "0.99 eV, 50% of their mean size (0.44 eV without RPBE)", "signs": "agree"}, "clean": {"rev-vdW-DF2": -2.86, "r²SCAN+rVV10": -3.15, "optB88-vdW": -2.71, "RPBE": -2.1}}, "rise_from_the_clean_face_eV": {"rev-vdW-DF2": 0.8, "r²SCAN+rVV10": 0.74, "optB88-vdW": 0.75, "RPBE": 0.68, "range": "0.12 eV, 16% of their mean size (0.06 eV without RPBE)", "signs": "agree"}, "in_rev-vdW-DF2": {"bonded": "C to 1 Si; C to 2 Si", "bonded_on_the_clean_face": "C to 2 Rh (×2)", "bonds_to_the_slab_Å": {"C1–Si(l)": [1.82], "C3–Si(l)": [2.02, 2.02]}, "own_bonds_Å": {"C1–H2": 1.09, "C1–C3": 1.41, "C3–H4": 1.1}, "bader_charge_e": -1.64, "bader_charges_e": {"C1": -0.81, "H2": 0.07, "C3": -0.97, "H4": 0.06}, "work_function_eV": {"the_layer_alone": 5.14, "with_it": 4.69}, "structure_Å": "C1 0.00 0.00 3.48; H2 0.45 -0.26 4.44; C3 -1.21 0.70 3.33; H4 -1.77 1.02 4.22; Si(l) 0.68 -0.39 1.84; Si(l) -2.35 -0.19 1.91; Si(l) -1.01 2.13 1.91"}, "run_times": ["a search for a fragment's layers with the learned potential PET-MAD (84 atoms): 1,274 s on 16 vCPUs (AMD EPYC).", "anneals by molecular dynamics, and relaxations with a learned potential, and not DFT (80 atoms): 94 s on one shared H100.", "relaxations with a learned potential, and not DFT, 2 runs (80 to 84 atoms): 3 to 10 s each on one shared H100.", "rev-vdW-DF2 relaxation of a slab in our DFT code, 9 runs (80 to 84 atoms): 31 to 342 s each on 16 vCPUs (AMD EPYC, Intel Xeon).", "rev-vdW-DF2 single point on a slab in our DFT code, with a search for lower electronic states, 5 runs (80 to 84 atoms): 25 to 755 s each on 16 vCPUs (AMD EPYC, Intel Xeon).", "a search for a fragment's poses with the learned potential PET-MAD (84 atoms): 195 s on 16 vCPUs (AMD EPYC).", "r²SCAN+rVV10 single point on a slab in our DFT code, with a search for lower electronic states, 2 runs (80 to 84 atoms): 162 to 189 s each on 16 vCPUs (AMD EPYC).", "optB88-vdW single point on a slab in our DFT code, with a search for lower electronic states, 2 runs (80 to 84 atoms): 74 to 89 s each on 16 vCPUs (Intel Xeon).", "RPBE single point on a slab in our DFT code, with a search for lower electronic states, 2 runs (80 to 84 atoms): 55 to 74 s each on 16 vCPUs (Intel Xeon).", "rev-vdW-DF2 force constants of an adsorbate by finite differences in our DFT code (84 atoms): 835 s on 16 vCPUs (Intel Xeon)."]}